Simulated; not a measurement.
{"formula": "Bi3ScO6", "space_group": "R-3", "property": "band gap under pressure", "method": {"name": "r²SCAN, from cells of slightly less and more volume with the shape and atoms relaxed, at 0 K", "program": "dft", "known_error": "In our tests of r²SCAN on nine mostly stiff crystals without moments, the gap's dE/d ln V was on average 1.0 eV from the measured one and its dE/dP 7 meV per GPa, though a soft crystal's error per GPa can be many times that."}, "notes": ["The slopes leave out spin–orbit coupling, which can change them.", "The remaining notes are on the crystal's structure and ground state.", "With spin–orbit coupling a gap in r²SCAN is usually too narrow, so it needn't be nearer the real one than the gap without."], "values": {"gap_slope_with_pressure_meV_per_GPa": -40.8, "gap_slope_with_log_volume_eV": 3.04, "least_direct_gap_slope_with_log_volume_eV": 1.75, "hydrostatic_bulk_modulus_GPa": 74.5}, "structure": {"cell": {"a": 10.219, "c": 10.647}, "sites": [["Bi", "18f", 0.0488, 0.2577, 0.2023], ["Sc", "3a", 0, 0, 0], ["Sc", "3b", 0, 0, 0.5], ["O", "18f", 0.0213, 0.1723, 0.8767], ["O", "18f", 0.0533, 0.1965, 0.3928]], "relaxed_in": "r²SCAN", "starting_structure": "a calculated one from the Alexandria database"}, "ground_state": {"method": "r²SCAN", "program": "dft", "energy_above_hull_meV_per_atom": 59, "band_gap_eV": 2.8, "band_gap_with_spin_orbit_eV": 2.56, "magnetic_order": "none"}, "notes_on_the_results": {"notes": ["With 2% less and more volume (steps of 0.02 in ln V), and the shape and atoms relaxed, the pressure changes by +1.61 and −1.37 GPa, which is a bulk modulus of 74.5 GPa. Each 1% of volume changes a by 0.35% and c by 0.30%.", "The r²SCAN gap changes by −61 meV when squeezed and by +61 meV when stretched, so dE/d ln V is 3.04 eV and dE/dP is −40.8 meV per GPa.", "The least direct gap changes by −34 meV when squeezed and by +36 meV when stretched, so its dE/d ln V is 1.75 eV and its dE/dP is −23.5 meV per GPa.", "The remaining notes are on the crystal's structure and ground state.", "Without spin–orbit coupling, a wide gap in r²SCAN of an oxide of Bi is typically within about 10% of the measured edge of absorption."]}, "run_times": {"this_property": ["r²SCAN relaxation in a fixed cell, 5 runs (20 atoms, 128 k-points): from 8 s (1 step) to 27 s (6 steps) on 16 vCPUs (AMD EPYC), summing to 87 s.", "r²SCAN single point with band energies, 3 runs (20 atoms, 54 k-points, bands at 39 k-points): 6 to 7 s each on 16 vCPUs (AMD EPYC), summing to 20 s.", "Together these used 29 vCPU-minutes."]}}